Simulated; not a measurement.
{"formula": "Ni2Se3", "space_group": "P-31c", "property": "band gap", "method": {"name": "HSE06, without phonons or spin–orbit coupling", "program": "dft", "known_error": "In our tests HSE06 left no gap in two magnets that are measured to have one of about 1 eV or more."}, "notes": ["The calculation keeps the crystal's symmetry, so it could miss a gap that needs orbitals or charges to order, or atoms to pair.", "The remaining notes are on the crystal's structure and ground state.", "Without a U, r²SCAN can turn an insulating sulfide or selenide with moments into a metal, as r²SCAN did GaV₄S₈ in our tests, though most such metals had no gap in HSE06 either.", "r²SCAN can give a metal moments that are too large, or that the real one lacks, and can choose the wrong order."], "values": {"band_gap_eV": 0.0, "sizes_of_the_largest_moments_within_atomic_spheres_μB": {"Ni": 1.23, "Se": 0.14}}, "structure": {"cell": {"a": 6.214, "c": 10.523}, "sites": [["Ni", "2b", 0, 0, 0], ["Ni", "2c", "1/3", "2/3", 0.25], ["Ni", "4f", "1/3", "2/3", 0.5076], ["Se", "12i", 0.0051, 0.3357, 0.1194]], "relaxed_in": "r²SCAN", "starting_structure": "a calculated one from the Open Quantum Materials Database"}, "ground_state": {"method": "r²SCAN", "program": "dft", "energy_above_hull_meV_per_atom": 34, "band_gap_eV": 0.0, "magnetic_order": "ferrimagnetic"}, "notes_on_the_results": {"notes": ["Neither spin has a gap at the Fermi level in HSE06."]}, "run_times": {"this_property": ["HSE06 single point with band energies, 2 runs (20 atoms, 48 k-points, bands at 9 k-points, spin-polarised): 2.5 to 4.2 min each on 32 vCPUs (Intel Xeon).", "PBEsol+U single point, 6 runs (20 atoms, 12 k-points, spin-polarised): 7 to 44 s each on 4 vCPUs, summing to 1.9 min.", "PBEsol+U search for the lowest filling of the orbitals (20 atoms, 12 k-points, spin-polarised, light settings): 23 min on 4 vCPUs (Intel Xeon Platinum 8259CL).", "Together these used 5.2 vCPU-hours."]}}